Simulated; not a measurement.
{"formula": "BiZrTaO6", "space_group": "P-31c", "property": "Bader charges", "method": {"name": "r²SCAN, with Bader's analysis of the density", "program": "our DFT code", "known_error": "In our tests on over 100 crystals, our DFT code's and VASP's mean charges of an element differed by 0.01 e in the median, and by about 0.3 e at most, in perchlorates, where our DFT code's match a calculation with all the electrons."}, "notes": ["A Bader charge is not an oxidation state: in a salt it's usually smaller, and in an alloy it also counts how the atoms share the space.", "Our own script averages the atoms' charges, and gives any maximum of the density on a bond between two like atoms of a non-metal or metalloid to those atoms.", "The values leave out spin–orbit coupling.", "The remaining notes are on the crystal's structure and ground state.", "With spin–orbit coupling a gap in r²SCAN is usually too narrow, so it needn't be nearer the real one than the gap without."], "structure": {"cell": {"a": 5.421, "c": 9.769}, "sites": [["Bi", "2b", 0, 0, 0], ["Zr", "2c", "1/3", "2/3", 0.25], ["Ta", "2d", "2/3", "1/3", 0.25], ["O", "12i", 0.0146, 0.3706, 0.639]], "relaxed_in": "r²SCAN", "starting_structure": "a calculated one from the Alexandria database"}, "values": {"mean_charges_e": {"Bi": 2.1, "Zr": 2.66, "Ta": 2.99, "O": -1.29}, "mean_basin_volumes_Å3": {"Bi": 18.1, "Zr": 10.1, "Ta": 9.0, "O": 14.5}}, "ground_state": {"method": "r²SCAN", "program": "our DFT code", "energy_above_hull_meV_per_atom": 77, "magnetic_order": "none"}, "notes_on_the_results": {"notes": ["The remaining notes are on the crystal's structure and ground state.", "Without spin–orbit coupling, a wide gap in r²SCAN of an oxide of Bi is typically within about 10% of the measured edge of absorption."]}, "run_times": {"this_property": ["Our DFT code, r²SCAN single point with Bader charges (18 atoms, 196 k-points): 30 s on 4 vCPUs (AMD EPYC)."]}}